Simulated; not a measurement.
{"step": "Al(C2H5)3* → Al(C2H5)2* + C2H5*", "covered_by": "I*, 9 in the cell, or 6.4 a nm²", "face": "Al₃Ti(110)", "about": "Part of a network of reactions for the thermal atomic layer deposition of Al3Ti on itself. The slab was cut from the crystal at rev-vdW-DF2's lattice (a = 3.833, c = 8.610 Å), and is 8.1 Å thick, with its lowest 57% of atoms held and Al outermost. In rev-vdW-DF2 it had the lowest surface energy of 23 endings of 9 low-index faces that aren't polar, each in its smallest cell, at chemical potentials midway between those of the film's equilibria with its two neighbouring solids. In rev-vdW-DF2's tests of this slab with Cl, CO and an adatom, a finer k-mesh than the energies' moved an energy of adsorption by up to 0.03 eV (1.9%), a wider cell (where the site was the same) by 0.007 eV (0.5%), and more held layers by 0.07 eV (4.5%), where the percentages are of those energies' mean size.", "method": "Plane-wave PAW DFT in our DFT code. rev-vdW-DF2 made the structures and vibrations, from starts that learned potentials proposed, and r²SCAN+rVV10, optB88-vdW and RPBE are single points on those structures. optB88-vdW is close kin to rev-vdW-DF2, so their agreement shows little. RPBE has no dispersion, so it binds large fragments too weakly, to the slab and to each other. A star marks what is adsorbed. Energies are electronic, with no zero-point energy unless they say so. PET-MAD ran with D3 dispersion. The slab is Al66Ti18, with its lowest 48 atoms held, in a cell of 1.40 nm² by 27.5 Å, with a dipole correction. Its k-mesh is 2×2 shifted for structures and 3×3 shifted for energies, which are extrapolated from a Gaussian smearing of 0.2 eV. Each energy had a search for lower electronic states. rev-vdW-DF2's also tested for a magnet, and the other methods have spin only where it found one. In a bond or a structure the slab's atoms are marked (s) and the layer's (l), and z is from the slab's highest atom under the layer alone. Atoms count as bonded within 1.22 times the sum of their covalent radii plus 0.1 Å, and hollows of different stacking aren't told apart. Wavenumbers are with the slab held still, so by the reduced mass the stretch of a bond to one of its atoms is too low, by up to about half where that atom is much the lighter. The layer is held still too, so the stretch of a heavy atom's bond to one of its light atoms can be several times too low. The layer's copies are spectators, and whatever the equation names is added to them. Every structure has that same count, which stay whole on the slab but are arranged anew, and its energy is taken against the layer alone, as its own search arranged it, which needn't be the lowest way. What is added can squeeze the spectators into the rest of a small cell, which can cost more than on a wide face at this coverage. Only a metal atom that is added, bare or in a complex, may bond to spectators, and not if one of its ligands is their like. Any other bond to one counts as another species, and so as another step. Whether such a layer would form, or last at a process's temperature, isn't tested here. Each reactant and product is at its lowest found, in a cell of its own with the whole layer. But Al(C2H5)3* was sought by landing the free molecule, so a lower form may lie behind a barrier. A path may pass through such a form, and the values still count from the given one.", "the_layer_alone_in_rev-vdW-DF2": {"copies_by_their_bonds": {"I to 1 Al": 3, "I to 1 Al and 1 Ti": 2, "I to 2 Al and 1 Ti": 2, "I to 2 Al": 2}}, "search": "The learned potential PET-MAD began 36 scans and 80 guesses with the bonds half made, tried tops in 144 further arrangements of the spectators, and refined the lowest. DFT tried 1 of its lowest paths, and a lower one may exist. Moves between sites, of the spectators too, are taken to be faster than the step.", "known_errors": ["Against 15 barriers of small molecules on Ru, Rh, Ir and NiAl, derived from measurements (three are those of functionals that match molecular beams, one of them RPBE), the mean absolute error was 0.41 eV (46% of the mean size) in rev-vdW-DF2, 0.50 (55%) in r²SCAN+rVV10, 0.35 (39%) in optB88-vdW and 0.16 (18%) in RPBE. On average rev-vdW-DF2 put the 7 from the gas 0.56 eV (77%) too low, the 5 splittings on the surface 0.29 eV (31%) too low and the 3 recombinations 0.28 eV (22%) too high. In rev-vdW-DF2, 29 differences between them of over 0.2 eV (0.87 on average) were 58% off, and 86% had the right sign. So rev-vdW-DF2 missed our pass mark (0.2 eV and 25%, with differences under 50% off and 85% right in sign). RPBE met it. Trends between faces are barely tested. No measured case had a halogen, a precursor or a large ligand, or was on Mo or a silicide.", "In all 26 whole reactions that were checked against tabulated enthalpies (of metal halides, carbonyls and RuO₄), all four methods put the way from the gaseous precursor to the film too far uphill, by a mean 1.6 to 1.9 eV a molecule (47% to 57% of the mean size). Their spread doesn't show this error, and how it's shared among the steps is unknown.", "That check is of clean faces. Among spectators only two values were checked, water's binding among O on Ru and CO's barrier to burning among O on Rh (with 0.44 of a layer, against the measured 0.5), and the mean absolute error was 0.18 eV (20% of the mean size) in rev-vdW-DF2, 0.33 (37%) in r²SCAN+rVV10, 0.18 (21%) in optB88-vdW and 0.27 (30%) in RPBE. These are too few for a pass.", "A lower arrangement may exist. A fragment that is no step's reactant has seldom had such a start.", "Of 161 random states and tops on covered faces, a search twice as long from another seed found one lower by over 0.1 eV for 29 (18%), by 1.12 eV at most, and only a higher one for 25. It found one for 1 of the 2 that had none.", "In 14 random cases with no spin in the narrower cells, VASP's r²SCAN+rVV10 gave the saddles' heights over their two ends within 0.008 eV of this program's on average (1.0% of their mean size), and 0.04 eV at worst."], "outcome": "The top is a saddle that was converged on DFT's forces, with a negative curvature along its mode. DFT relaxations from its two sides gave the structures before and after it. Those could stop at 0.05 eV/Å, so either may be a shelf and no true minimum.", "top_above_the_reactants_eV": {"covered": {"rev-vdW-DF2": 1.88, "r²SCAN+rVV10": 2.02, "optB88-vdW": 2.14, "RPBE": 3.43, "range": "1.55 eV, 65% of their mean size (0.26 eV without RPBE)"}}, "top_above_the_free_molecule_eV": {"covered": {"rev-vdW-DF2": 1.14, "r²SCAN+rVV10": 1.21, "optB88-vdW": 1.21, "RPBE": 3.7, "range": "2.56 eV, 141% of their mean size (0.07 eV without RPBE)", "signs": "agree"}}, "rates": {"about": "By transition-state theory, at kT/h over the highest in free energy of the top and the two sides, with no tunnelling, diffusion or count of equivalent paths. Where two fragments meet, a constant is per site, and is to be multiplied by both coverages. The adsorbate's atoms vibrate harmonically on a rigid slab, with imaginary modes and those under 50 cm⁻¹ raised to that, which understates the entropy of what is loosely bound. They leave out the layer's own vibrations and the entropy of its arrangements. The products apart have no energy here, so no rise to them is counted.", "°C": [200, 300, 400], "forward": {"rev-vdW-DF2_zero_point_change_to_the_top_eV": 0.04, "rev-vdW-DF2_prefactor_over_the_top_at_300_°C_per_s": "6.3e+10", "log10_rate_constant_per_s": {"rev-vdW-DF2": [-9.6, -6.1, -3.6], "r²SCAN+rVV10": [-11.0, -7.2, -4.6], "optB88-vdW": [-12.3, -8.3, -5.5], "RPBE": [-26.1, -19.7, -15.2], "range": [16.5, 13.6, 11.6], "range_without_RPBE": [2.7, 2.2, 1.9]}}, "from_the_gas": {"about": "Of an ideal gas that is trapped at every collision, and then either leaves or takes this step, on 15 sites a nm². It assumes a free way to where the path begins, which may be a ready hole in the layer, so the real chance may be orders of magnitude lower.", "collisions_per_site_and_s_at_10_Pa": [7600.0, 6900.0, 6300.0], "log10_chance_per_collision_if_the_way_in_is_free": {"rev-vdW-DF2": [-20.4, -18.0, -16.3], "r²SCAN+rVV10": [-21.1, -18.6, -16.9], "optB88-vdW": [-21.1, -18.6, -16.8], "RPBE": [-47.7, -40.6, -35.5], "range": [27.3, 22.6, 19.2], "range_without_RPBE": [0.7, 0.6, 0.6]}}}, "in_rev-vdW-DF2": {"apart": {"Al(C2H5)3*": "it lies clear of the slab; Al to a spectator's I"}, "along_the_path": {"before": {"eV_against_the_top_on_the_structures_mesh": -1.08, "parting_Al1–C2_Å": 2.0, "bonded": "it lies clear of the slab; Al to a spectator's I"}, "top": {"eV_against_the_top_on_the_structures_mesh": 0.0, "parting_Al1–C2_Å": 2.51, "bonded": "Al to 2 Al and 1 Ti; C to 1 Al"}, "after": {"eV_against_the_top_on_the_structures_mesh": -0.14, "parting_Al1–C2_Å": 3.35, "bonded": "Al to 1 Al; C to 1 Al; Al to a spectator's I"}}, "at_the_top": {"bonds_to_the_slab_Å": {"Al1–Al(s)": [2.8, 3.14], "Al1–Ti(s)": [3.26], "C2–Al(s)": [2.12]}, "own_bonds_Å": {"Al1–C2": 2.51, "C2–C5": 1.53, "Al1–C9": 2.0, "C9–C12": 1.53, "Al1–C16": 1.99, "C16–C19": 1.54}, "bader_charge_e": -0.49, "bader_charges_e": {"Al1": 1.74, "C2": -0.77, "C5": 0.03, "C9": -0.67, "C12": 0.03, "C16": -0.67, "C19": 0.03}, "work_function_eV": {"the_layer_alone": 5.03, "with_it": 4.87}, "wavenumbers_cm-1": "22i 70 86 93 97 100 117 127 134 165 194 204 221 236 249 258 270 323 361 506 528 581 590 609 887 895 903 930 935 950 978 981 988 1152 1156 1172 1199 1215 1223 1354 1356 1362 1375 1386 1390 1425 1429 1437 1442 1448 1453 2843 2908 2918 2921 2922 2930 2932 2966 2974 2981 2982 3000 3006 3032 3066", "to_the_nearest_spectators_Å": ["H10–I(l) 2.66", "H18–I(l) 2.73", "H4–I(l) 2.78"], "structure_Å": "Al1 0.00 0.00 1.78; C2 0.11 -2.49 2.14; H3 -0.26 -3.47 1.78; H4 -0.85 -1.97 2.33; C5 0.73 -2.72 3.52; H6 -0.04 -3.12 4.20; H7 1.12 -1.80 3.97; H8 1.56 -3.43 3.50; C9 1.77 0.37 2.64; H10 2.38 -0.54 2.53; H11 2.30 1.13 2.05; C12 1.76 0.80 4.11; H13 1.46 -0.02 4.78; H14 2.77 1.13 4.42; H15 1.08 1.64 4.30; C16 -1.64 0.34 2.87; H17 -1.56 1.42 3.08; H18 -2.54 0.22 2.26; C19 -1.81 -0.42 4.20; H20 -2.70 -0.06 4.74; H21 -1.94 -1.50 4.06; H22 -0.94 -0.28 4.87; Ti(s) -0.54 0.18 -1.43; Al(s) 0.78 2.40 -0.08; Al(s) 0.80 -2.15 0.17; I(l) 4.05 -2.60 2.48; I(l) -5.16 0.28 1.50; I(l) -3.25 -3.14 1.54"}}, "notes": ["On the clean face's lowest proposed path DFT found no saddle, as it only falls towards the products, so there is no top to compare.", "In RPBE the reactant lies above the free molecule at this structure, so barriers and rates from that state mean little there."], "run_times": ["a search for a fragment's layers with the learned potential PET-MAD (102 atoms): 2,331 s on 16 vCPUs (AMD EPYC).", "anneals by molecular dynamics, and relaxations with a learned potential, and not DFT (93 atoms): 126 s on one shared H100.", "relaxations with a learned potential, and not DFT (93 atoms): 3 s on one shared H100.", "rev-vdW-DF2 relaxation of a slab in our DFT code, 5 runs (93 atoms): 80 to 147 s each on 16 vCPUs (AMD EPYC).", "rev-vdW-DF2 single point on a slab in our DFT code, with a search for lower electronic states, 4 runs (93 to 115 atoms): 29 to 377 s each on 16 vCPUs (AMD EPYC).", "a search for a fragment's poses with the learned potential PET-MAD (106 atoms): 2,169 s on 16 vCPUs (AMD EPYC).", "a search for a step's saddles with the learned potential PET-MAD, 2 runs (106 to 115 atoms): 1,529 to 4,252 s each on 16 vCPUs (AMD EPYC).", "a search for a fragment's poses among spectators with the learned potential PET-MAD (115 atoms): 793 s on 16 vCPUs (AMD EPYC).", "rev-vdW-DF2 search for a saddle and its ends in our DFT code, with the learned potential PET-MAD choosing the steps (115 atoms): 1,757 s on 16 vCPUs (AMD EPYC).", "r²SCAN+rVV10 single point on a slab in our DFT code, with a search for lower electronic states, 2 runs (93 to 115 atoms): 202 to 222 s each on 16 vCPUs (AMD EPYC).", "optB88-vdW single point on a slab in our DFT code, with a search for lower electronic states, 2 runs (93 to 115 atoms): 70 s each on 16 vCPUs (AMD EPYC).", "RPBE single point on a slab in our DFT code, with a search for lower electronic states, 2 runs (93 to 115 atoms): 44 to 55 s each on 16 vCPUs (AMD EPYC).", "rev-vdW-DF2 force constants of an adsorbate by finite differences in our DFT code, 4 runs (115 atoms): 591 to 767 s each on 16 vCPUs (AMD EPYC)."]}